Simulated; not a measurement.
{"formula": "Ir2MnGa", "space_group": "P4/mmm", "property": "magnetic ground state among collinear orders", "method": {"name": "r²SCAN", "program": "dft", "known_error": "On metals of V to Ni other than oxides and halides in our tests, it told rightly whether a magnet has a net moment or is an antiferromagnet in 82 of 96, made strong magnets' net moments 14% too large on average, and gave moments to 13 of 22 that have no magnetic order. Its competing phases and elements may have used any of our builds. Put on one zero, their energies agreed within 0.13 meV per atom in nine of ten, but about one magnetic run in fifty ended in another state."}, "notes": ["The moments are spins alone, and a site's is that within a sphere whose radius is about 0.4 of its atom's shortest bond.", "The values with spin–orbit coupling rest on a further run, with no atom moved and the spins started along c. All the others leave it out.", "Plain r²SCAN's moments in the antiferromagnetic metals that we tested were about right where the measured ones are large, but 1 to 2 μB too high where those are about 2 μB or less. Plain r²SCAN also gives moments, small or large, to many metals that have no magnetic order."], "caution": "Some of these results are doubtful; see the notes after them.", "structure": {"cell": {"a": 4.262, "c": 3.055}, "sites": [["Ir", "2e", 0, 0.5, 0.5], ["Mn", "1a", 0, 0, 0], ["Ga", "1c", 0.5, 0.5, 0]], "relaxed_in": "r²SCAN", "starting_structure": "a calculated one from the Open Quantum Materials Database"}, "values": {"magnetic_order": "antiferromagnetic", "kind_of_order_is_decided_in_this_method": true, "net_moment_μB_per_formula_unit": 0.0, "site_moments_μB": {"Ir": [0.34, -0.34, 0.24, -0.24, 0.0], "Mn": [3.75, -3.75]}, "with_spin_orbit": {"sizes_of_spin_moments_μB": {"Ir": {"from": 0.0, "to": 0.32}, "Mn": 3.73}}, "without_it_on_the_same_k_points": {"sizes_of_spin_moments_μB": {"Ir": {"from": 0.0, "to": 0.35}, "Mn": 3.75}}, "list_of_orders": [{"order": "the ground state's order (spins opposed in none of the Mn–Mn pairs at 3.05 Å, 1/4 at 4.26 Å and half at 6.02 Å)", "energy_meV_per_magnetic_atom": -8.5}, {"order": "spins opposed in half of the Mn–Mn pairs at 3.05 Å, none at 4.26 Å and none at 6.02 Å", "energy_meV_per_magnetic_atom": -3.3}, {"order": "spins opposed in none of the Mn–Mn pairs at 3.05 Å, half at 4.26 Å and all at 6.02 Å", "energy_meV_per_magnetic_atom": -1.0}, {"order": "parallel spins", "energy_meV_per_magnetic_atom": 0}, {"order": "spins opposed in all of the Mn–Mn pairs at 3.05 Å, half at 4.26 Å and all at 6.02 Å", "energy_meV_per_magnetic_atom": 27}]}, "ground_state": {"method": "r²SCAN", "program": "dft", "energy_above_hull_meV_per_atom": 22}, "notes_on_the_results": {"notes": ["By their coarse meshes of k-points, the list's energies can be several meV off.", "The crystal lies 22 meV per atom above another structure of this formula, one from the Materials Project in space group Fm-3m.", "Spins are parallel out to 3.05 Å, and opposed in 1/4 of the Mn–Mn pairs at 4.26 Å and in 1/4 at 5.24 Å. The spins form (100) layers 4.3 Å apart, two up and two down.", "This is the lowest state found from 11 collinear starts. The list's distances and energies, per Mn, are from rougher runs with fewer k-points, on the structure relaxed from parallel spins. With the two compared states relaxed and with the full k-points, this state lies 16.6 meV per Mn below parallel spins. The list leaves out further states, from +8.5 up.", "By our own fit to the orders' energies, the couplings compete. So a non-collinear order, which this search leaves out, may be lower.", "In its magnetic order, a distortion shifts atoms by up to 0.02 Å, which is averaged out in the structure that is given."]}}